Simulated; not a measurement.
{"formula": "Ba8Sr3CaW4O24", "space_group": "P-1", "property": "refractive index and optical absorption", "method": {"name": "r²SCAN by independent particles, moved to HSE06's gap, without excitons, local fields, phonons or spin–orbit coupling", "program": "dft", "known_error": "In our tests on 54 crystals with direct gaps over 1.2 eV, it missed the refractive index measured below the gap by 3% on average, while Abbe numbers were about a quarter too high, and absorption near the edge was often only half the measured."}, "notes": ["If p, d or f levels of W form a band edge, spin–orbit coupling mixes them, which can brighten a weak or forbidden transition, though not one that parity forbids.", "The onsets share the error of HSE06's gap. In our tests on 35 oxides of early transition metals to which it gave over 4 eV, HSE06's gap was always wider than the measured one, mostly an edge of absorption, by 1.0 eV on average.", "Coordinates of k are in the reciprocal axes of the conventional cell.", "The remaining notes are on the crystal's structure and ground state.", "In a wide-gap oxide of Ti, V, Nb, Ta, Mo or W, the gap in r²SCAN is typically 0 to 15% below the measured edge of absorption, by our tests."], "structure": {"cell": {"a": 6, "b": 10.43, "c": 10.547, "alpha": 81.01, "beta": 73.25, "gamma": 90.01}, "sites": [["Ba", "2i", 0.0595, 0.6825, 0.8781], ["Ba", "2i", 0.187, 0.0621, 0.6302], ["Ba", "2i", 0.3183, 0.4381, 0.3659], ["Ba", "2i", 0.44, 0.8069, 0.1274], ["Sr", "1a", 0, 0, 0], ["Sr", "2i", 0.2489, 0.7508, 0.501], ["Ca", "1e", 0.5, 0.5, 0], ["W", "2i", 0.1209, 0.3778, 0.7518], ["W", "2i", 0.3769, 0.1275, 0.2473], ["O", "2i", 0.0905, 0.6714, 0.34], ["O", "2i", 0.1341, 0.1755, 0.3942], ["O", "2i", 0.1045, 0.2021, 0.8454], ["O", "2i", 0.1403, 0.553, 0.6604], ["O", "2i", 0.1475, 0.5799, 0.1089], ["O", "2i", 0.1466, 0.0821, 0.1654], ["O", "2i", 0.3258, 0.427, 0.8514], ["O", "2i", 0.3791, 0.9221, 0.8969], ["O", "2i", 0.3551, 0.9519, 0.3435], ["O", "2i", 0.403, 0.3034, 0.149], ["O", "2i", 0.3824, 0.3376, 0.6114], ["O", "2i", 0.3963, 0.827, 0.6678]], "relaxed_in": "r²SCAN", "starting_structure": "a calculated one from the Materials Project"}, "values": {"refractive_index_at_long_wavelengths": 2.03, "electronic_permittivity": 4.13, "refractive_index_at_589_nm": 2.08, "refractive_index_at_589_nm_by_polarisation": {"at 43° from b": 2.08, "at 48° from a": 2.08, "at 29° from c": 2.09}, "birefringence_at_long_wavelengths": 0.013, "birefringence_at_589_nm": 0.013, "abbe_number": 28, "onset_of_direct_absorption_at_1_per_μm_eV": 4.76, "onset_above_band_gap_eV": 0.4, "onset_of_direct_absorption_at_10_per_μm_eV": 4.94, "direct_absorption_at_589_nm_per_μm": 0, "efficiency_of_an_ideal_solar_cell_0.5_μm_thick_by_direct_absorption_percent": 0.0}, "ground_state": {"method": "r²SCAN", "program": "dft", "energy_above_hull_meV_per_atom": 3, "magnetic_order": "none"}, "notes_on_the_results": {"notes": ["Every transition is moved up by 1.00 eV, which makes the least direct gap 4.44 eV, as in HSE06. The band gap in HSE06 is 4.36 eV, and without phonons nothing is absorbed between the two. The calculated cell is nearly 4 copies of a smaller one, whose bands it folds together, so the least direct gap here may be an indirect gap of that smaller cell.", "The transition across r²SCAN's least direct gap, at the zone-boundary point k = (0.5, 0.5, 0.5) in this cell's folded zone, is forbidden or nearly so: its Kane energy 2|p|²/m is under 0.01 eV. The first transition at that point whose mean Kane energy is 1 eV or more lies 0.99 eV higher.", "Direct absorption that is under 1 per μm, but can still matter in a thick piece, begins at the least direct gap of 4.44 eV.", "The polarisations' onsets lie close together: their spread, from where one reaches 1 per μm to where all do, is 0.05 eV.", "Up to 11 eV, the mean ε₂, smoothed by 0.1 eV, has peaks of 7.9 at 6.0 eV and 5.0 at 8.7 eV."]}, "run_times": {"this_property": ["HSE06 single point with band energies (40 atoms, 12 k-points, bands at 6 k-points): 37 s on 32 vCPUs (AMD EPYC).", "r²SCAN single point with independent-particle optics (40 atoms, 36 k-points, 18-point k-mesh for the optics, 369 bands, k·p interpolation between the k-points): 96 s on 16 vCPUs (AMD EPYC).", "r²SCAN single point with independent-particle optics (40 atoms, 36 k-points, 1 k-point for the optics, 145 empty bands): 42 s on 16 vCPUs (AMD EPYC).", "Together these used 57 vCPU-minutes."]}}